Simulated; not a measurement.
{"molecule": "norbornadiene", "what": "The cross section and rate for the ionisation of bicyclo[2.2.1]hepta-2,5-diene by electrons, with its polarisability, in the gas", "formula": "C7H8", "smiles": "C1=CC2C=CC1C2", "about": "Each species is calculated as one molecule in vacuum, in its lowest form found. Molecules are chosen to fill series, and some have never been made.", "series": ["The ions of unsaturated hydrocarbons, in the gas"], "method": {"structure": "The lowest form found of the neutral, a singlet, from starts that the learned potential OrbMol-v2 proposed. It was relaxed in ωB97X-D3(BJ), in PySCF.", "cross_section": "The binary-encounter-Bethe (BEB) model of Kim and Rudd (Phys. Rev. A 50, 3954), a formula with no fitted constant, on the binding and kinetic energies of Hartree–Fock orbitals from PySCF 2.15.1. Those are in def2-TZVP. The level with the largest share (100%) of the orbital that ωB97X-D3(BJ)'s ion lacks is moved to ωB97M-V's vertical ionisation energy, as is any that lies above that, and the others keep Hartree–Fock's energies, which are often too deep. The rates depend strongly on those levels, so they're rougher than the peak. It's the total over all the ions that a collision gives, but leaves out excitation followed by autoionisation. Orbitals of like energies are listed together.", "on_G₀W₀'s_levels": "The same sum, on ωB97X-D3(BJ)'s orbitals in that basis, with their binding energies from PySCF's G₀W₀ (density-fitted, by analytic continuation), and with no level moved. Each estimates a band of the photoelectron spectrum, without spin–orbit coupling, though beyond about 20 eV a real band often breaks up into satellites. Levels that DFT puts deeper than 40 eV only keep DFT's energies, and are marked so. A level's make-up is Löwdin's, in the free atoms' orbitals.", "dipole_and_polarisability": "ωB97M-V without its VV10 term, in PySCF, with all electrons in x2c-TZVPPall and diffuse functions. The polarisability is the electronic part alone, from the dipole in small static fields."}, "checks_against_measurements": ["On 13 measured peak cross sections of main-group molecules (etchants, CO2 and halides of Si, Ga, Ge and Sn), BEB on Hartree–Fock's levels is off by a mean of 1.54 Å² (20.6%), and it misses the limits that were set beforehand (20% in values, 50% in their differences, and 85% of those with the right sign). Its mean signed error is -9.8%, and its largest is 3.71 Å². Its differences between related molecules are 38% off, and 10 of the 11 that are clearly not zero have the right sign. On those 13, BEB on G₀W₀'s levels is off by 22.7%, and misses the limits too. On 7 more (alcohols, oxides of nitrogen and C2H2), which are too few to judge, the two are off by 12.5% and 20.6%, or 16.1% and 19.5% with a rough value for SiMe4.", "The rates, and the cross sections away from the peak, aren't checked.", "On 240 measured photoelectron bands up to 20 eV, of 50 small closed-shell molecules with no metal (matched in order), G₀W₀ is off by a mean of 0.24 eV (1.6%) and at most 1.0 eV, which passes the limit of 3% that was set beforehand. On 58 measured first bands of closed shells, many with heavy atoms, G₀W₀ is off by a mean of 0.15 eV (1.3%) and at most 0.5 eV, which passes the limit of 3% that was set beforehand. Radicals' aren't checked.", "On 16 measured polarisabilities (of hydrides, halides, three metallocenes and OsO4), ωB97M-V is off by a mean of 0.31 Å³ (3.6%), which passes the limit of 6% that was set beforehand, as do its trends. Its mean signed error is -2.2%, and its largest is 0.93 Å³. Its differences between related molecules are 11% off, and 23 of the 23 that are clearly not zero have the right sign."], "vertical_ionisation_energy_eV": {"ωB97M-V": 8.6, "PBE0-D3(BJ)": 8.41, "r²SCAN-D4": 8.3, "B2GP-PLYP-D3(BJ)": 8.54, "CCSD(T)": 8.81}, "Hartree–Fock_orbitals_[binding_eV,kinetic_eV,electrons]": [[8.7, 31.8, 2, "moved to the ionisation energy"], [9.8, 31.5, 2], [12.5, 34.9, 4], [13.3, 33.7, 2], [14.0, 34.5, 4], [14.4, 30.4, 2], [15.7, 33.9, 2], [17.6, 26.6, 2], [18.6, 33.5, 2], [19.0, 25.1, 2], [20.8, 35.9, 4], [25.8, 39.0, 4], [27.6, 42.6, 2], [32.2, 35.0, 2], [305.5, 435.9, 14]], "BEB_cross_section_Å²": {"10 eV": 0.294, "12 eV": 0.961, "15 eV": 2.45, "20 eV": 5.59, "30 eV": 10.5, "50 eV": 14.7, "70 eV": 15.6, "100 eV": 15.2, "200 eV": 12.1, "500 eV": 7.05, "1000 eV": 4.27}, "its_peak": {"eV": 74, "Å²": 15.7}, "BEB_rate_coefficient_for_Maxwellian_electrons_m³_per_s": {"kT = 2 eV": {"value": 5.1e-16, "with_the_methods'_highest_and_lowest_ionisation_energies": [4.7e-16, 5.8e-16]}, "kT = 3 eV": {"value": 3.6e-15, "with_the_methods'_highest_and_lowest_ionisation_energies": [3.4e-15, 3.9e-15]}, "kT = 5 eV": {"value": 2.1e-14, "with_the_methods'_highest_and_lowest_ionisation_energies": [2.1e-14, 2.2e-14]}, "kT = 10 eV": {"value": 1.1e-13, "with_the_methods'_highest_and_lowest_ionisation_energies": [1.1e-13, 1.1e-13]}}, "on_G₀W₀'s_levels": {"G₀W₀_levels_[binding_eV,kinetic_eV,electrons,make-up]": [[8.7, 33.8, 2, "97% C 2p"], [9.6, 33.9, 2, "90% C 2p"], [11.8, 35.6, 4, "82% C 2p"], [12.4, 34.3, 2, "72% C 2p, 24% H 1s"], [13.0, 35.6, 4, "71% C 2p, 26% H 1s"], [13.4, 30.4, 2, "82% C 2p"], [14.4, 34.8, 2, "77% C 2p, 20% H 1s"], [16.2, 27.0, 2, "73% C 2p, 21% H 1s"], [17.0, 34.4, 2, "44% C 2p, 31% H 1s"], [17.5, 25.6, 2, "57% C 2p, 30% H 1s"], [18.6, 36.8, 4, "44% C 2p, 31% C 2s"], [22.4, 39.7, 4, "54% C 2s, 29% C 2p"], [23.6, 43.2, 2, "60% C 2s, 28% C 2p"], [27.4, 35.5, 2, "62% C 2s, 27% C 2p"], [279.5, 435.5, 14, "99% C 1s", "DFT's"]], "BEB_cross_section_Å²": {"10 eV": 0.271, "12 eV": 0.954, "15 eV": 2.92, "20 eV": 6.61, "30 eV": 12.2, "50 eV": 16.6, "70 eV": 17.5, "100 eV": 16.9, "200 eV": 13.2, "500 eV": 7.7, "1000 eV": 4.65}, "its_peak": {"eV": 72, "Å²": 17.5}, "BEB_rate_coefficient_for_Maxwellian_electrons_m³_per_s": {"kT = 2 eV": 5.5e-16, "kT = 3 eV": 4e-15, "kT = 5 eV": 2.5e-14, "kT = 10 eV": 1.2e-13}, "agreement": "Its first level, at 8.75 eV, is 2% above ωB97M-V's vertical ionisation energy. Its peak is 12% above that on Hartree–Fock's levels, and its rate at kT = 3 eV is 13% above theirs."}, "in_ωB97M-V": {"dipole_moment_D": 0.06, "mean_polarisability_Å³": 11.1}, "atoms_in_ωB97X-D3(BJ)_Å": "C 0.000 0.000 0.000; C -0.509 1.129 -0.501; C -1.959 0.822 -0.923; C -2.747 0.502 0.362; C -2.238 -0.628 0.862; C -1.106 -1.070 -0.085; C -1.747 -0.630 -1.430; H 0.984 -0.153 0.448; H -0.035 2.111 -0.563; H -2.425 1.542 -1.609; H -3.531 1.132 0.788; H -2.509 -1.133 1.791; H -0.777 -2.113 0.009; H -1.055 -0.696 -2.283; H -2.690 -1.154 -1.653", "run_times": ["ωB97X-D3(BJ) relaxations of a neutral species, with its vibrations, and its single points in four functionals and with spin–orbit coupling, and its ions at that structure, its Hartree–Fock orbitals and its dipole in small fields, in PySCF (15 atoms): 344 s on 8 vCPUs (AMD EPYC).", "ωB97X-D3(BJ) single points of a neutral and its cation, with the neutral's Hartree–Fock orbitals and G0W0 levels, in PySCF (15 atoms): 64 s on 4 vCPUs (AMD EPYC)."]}